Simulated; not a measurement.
{"formula": "ScTi5Co6", "space_group": "Immm", "property": "plasma frequency and Fermi velocity", "method": {"name": "r²SCAN", "program": "The DFT code and BoltzTraP2 26.3.1", "known_error": "In our tests on 28 metals, its plasma frequencies missed the measured ones by 13% in the median and were mostly too high, most of all in the magnets Fe and FeSn, at 1.7 and 2.6 times the measured."}, "notes": ["BoltzTraP2 interpolated the bands from 4232 irreducible k-points. The sums over the Fermi surface are at 300 K, without spin–orbit coupling. The plasma frequency is Drude's, unscreened. All electrons are taken to have one mean free path λ, which isn't calculated. Correlations that make electrons heavier are left out.", "These are the figures of the magnetic order that is given, and can change much with that order.", "The remaining notes are on the crystal's structure and ground state.", "r²SCAN puts the magnetic metals Cr, Fe and Co too low in energy beside many of their compounds, so one that has been made can seem unstable, most of all where that element is among its competing phases.", "r²SCAN can give a metal moments that are too large, or that the real one lacks, and can choose the wrong order."], "structure": {"cell": {"a": 4.258, "b": 6.042, "c": 12.779}, "sites": [["Sc", "2a", 0, 0, 0], ["Ti", "2d", 0.5, 0, 0.5], ["Ti", "4i", 0, 0, 0.3333], ["Ti", "4j", 0.5, 0, 0.1676], ["Co", "4h", 0, 0.238, 0.5], ["Co", "8l", 0, 0.2559, 0.1709]], "relaxed_in": "r²SCAN", "starting_structure": "a calculated one from the Alexandria database"}, "values": {"plasma_frequency_eV": 3.85, "rms_fermi_velocity_1e5_m_per_s": 3.91, "resistivity_times_mean_free_path_1e-16_ohm_m2": 13.8, "lowest_plasma_frequency_eV": 3.67, "highest_plasma_frequency_eV": 4.04, "resistivity_times_mean_free_path_along_best_axis_1e-16_ohm_m2": 12.7, "resistivity_times_mean_free_path_along_worst_axis_1e-16_ohm_m2": 15.3, "spin_polarisation_of_current_percent": 49}, "ground_state": {"method": "r²SCAN", "program": "dft", "energy_above_hull_meV_per_atom": 12, "magnetic_order": "ferromagnetic"}, "notes_on_the_results": {"notes": ["The plasma frequency is 4.04 eV along b, 3.84 along a and 3.67 along c, with a root mean square of 3.85.", "The resistivity times λ is 12.7 × 10⁻¹⁶ Ω m² along b, 13.7 along a and 15.3 along c, with a harmonic mean of 13.8.", "The mean plasma frequency is 3.32 eV for the majority spin and 1.95 eV for the minority spin, which add in squares. In these sums the two spins have 0.42 and 0.09 states per eV and atom, with root-mean-square velocities of 3.72 and 4.67 × 10⁵ m/s. With one relaxation time, the current's spin polarisation is 49%, in favour of the majority spin."]}, "run_times": {"this_property": ["r²SCAN single point with band energies, 22 runs (12 atoms, 540 k-points, spin-polarised): from 18 s (bands at 210 k-points) to 49 s (bands at 320 k-points) on 16 vCPUs (AMD EPYC), summing to 13 min.", "BoltzTraP2, band interpolation and Boltzmann transport, 4 runs (12 atoms): from 6 s (17 bands, 93 irreducible k-points) to 14 s (18 bands, 1,455 irreducible k-points) on 4 vCPUs (AMD EPYC), summing to 36 s.", "BoltzTraP2, band interpolation and Boltzmann transport (12 atoms, 18 bands, 4,232 irreducible k-points): 72 s on 32 vCPUs (AMD EPYC).", "Together these used 4.1 vCPU-hours."]}}